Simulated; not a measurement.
{"formula": "Ca4BiNTe", "space_group": "Cmcm", "property": "effective masses", "method": {"name": "r²SCAN+rVV10 without spin–orbit coupling or phonons, as the bare bands' conductivity masses, averaged over each edge's carriers at 300 K", "program": "The DFT code and BoltzTraP2 26.3.1", "known_error": "Without spin–orbit coupling, masses in compounds of Tl, Pb, Bi, Po or At can be far off, and in our tests on two lead chalcogenides were about four times the measured ones or more."}, "notes": ["A carrier's mass is the harmonic mean over directions.", "The distance to the next band is the least at one k-point, among the states within 0.1 eV of the edge.", "Spin–orbit coupling on its heavy atoms can change the masses markedly.", "Coordinates of k are in the reciprocal axes of the conventional cell.", "The remaining notes are on the crystal's structure and ground state.", "Without spin–orbit coupling, the gap in r²SCAN+rVV10 of a compound of Pb, Bi or Po can be far wider than the real one, as it is in PbTe and Bi₂Te₃.", "With spin–orbit coupling a gap in r²SCAN+rVV10 is usually too narrow, so it needn't be nearer the real one than the gap without."], "structure": {"cell": {"a": 6.768, "b": 15.988, "c": 6.774}, "sites": [["Ca", "4c", 0, 0.0943, 0.25], ["Ca", "4c", 0, 0.4029, 0.25], ["Ca", "8d", 0.25, 0.25, 0], ["Bi", "4c", 0, 0.8936, 0.25], ["N", "4c", 0, 0.2515, 0.25], ["Te", "4c", 0, 0.6067, 0.25]], "relaxed_in": "r²SCAN+rVV10", "starting_structure": "a calculated one from the Alexandria database"}, "values": {"electron_mass_mₑ": 0.33, "electron_masses_by_direction_mₑ": {"along c": 0.24, "along a": 0.25, "along b": 1.1}, "electron_density_of_states_mass_mₑ": 0.38, "effective_density_of_conduction_states_at_300_K_per_cm3": 6e+18, "conduction_bottom_at": "zone-boundary point k = (0, 1, 0)", "distance_to_the_next_conduction_band_eV": 0.57, "hole_mass_mₑ": 0.41, "hole_masses_by_direction_mₑ": {"along c": 0.35, "along b": 0.39, "along a": 0.55}, "hole_density_of_states_mass_mₑ": 0.54, "effective_density_of_valence_states_at_300_K_per_cm3": 1e+19, "valence_top_at": "Γ", "distance_to_the_next_valence_band_eV": 0.0}, "ground_state": {"method": "r²SCAN+rVV10", "program": "dft", "energy_above_hull_meV_per_atom": 28, "magnetic_order": "none"}, "run_times": {"this_property": ["r²SCAN+rVV10 single point with band energies, 6 runs (14 atoms, 72 k-points): from 11 s (bands at 36 k-points) to 26 s (bands at 320 k-points) on 16 vCPUs (AMD EPYC), summing to 2.2 min.", "BoltzTraP2, band interpolation and Boltzmann transport (14 atoms, 4 bands, 551 irreducible k-points): 10 s on 4 vCPUs (Intel Xeon).", "Together these used 36 vCPU-minutes."]}}